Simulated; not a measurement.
{"formula": "Ag2In5", "space_group": "I4/mmm", "property": "Bader charges", "method": {"name": "r²SCAN, with Bader's analysis of the density", "program": "our DFT code", "known_error": "In our tests on over 100 crystals, our DFT code's and VASP's mean charges of an element differed by 0.01 e in the median, and by about 0.3 e at most, in perchlorates, where our DFT code's match a calculation with all the electrons."}, "notes": ["Sites are numbered by element in the order of the structure's list, and are given only where an element's atoms differ by 0.05 e or more.", "A Bader charge is not an oxidation state: in a salt it's usually smaller, and in an alloy it also counts how the atoms share the space.", "Our own script averages the atoms' charges, and gives any maximum of the density on a bond between two like atoms of a non-metal or metalloid to those atoms.", "Electrons between the atoms, as in an electride, count as an atom's unless the density has a maximum there."], "values": {"mean_charges_e": {"Ag": -0.18, "In": 0.07}, "charges_of_unlike_sites_e": {"In1": 0.02, "In2": 0.14, "In3": 0.02}, "mean_basin_volumes_Å3": {"Ag": 19.3, "In": 24.9}}, "structure": {"cell": {"a": 3.396, "c": 28.316}, "sites": [["Ag", "4e", 0, 0, 0.2772], ["In", "2a", 0, 0, 0], ["In", "4e", 0, 0, 0.161], ["In", "4e", 0, 0, 0.4185]], "relaxed_in": "r²SCAN", "starting_structure": "a calculated one from the Alexandria database"}, "ground_state": {"method": "r²SCAN", "program": "our DFT code", "energy_above_hull_meV_per_atom": 70, "magnetic_order": "none"}, "run_times": {"this_property": ["Our DFT code, r²SCAN single point with Bader charges (7 atoms, 675 k-points): 17 s on 4 vCPUs (AMD EPYC)."]}}